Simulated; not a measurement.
{"formula": "Sc8PTe4S3", "space_group": "R-3m", "property": "orbital make-up of the electronic states", "method": {"name": "r²SCAN, with Löwdin's projections of the states", "program": "our DFT code", "known_error": "In our tests on 61 crystals, our DFT code and VASP agreed within 0.05 eV on a centre and 1 point on a share nine times in ten, but another choice of orbitals often changes a share by 10 to 60% of itself, and typically moves a centre by 0.1 eV, or by 0.3 for an early metal's d and 0.7 for a metal's p."}, "notes": ["Our DFT code projects the states on free atoms' orbitals, made orthogonal by Löwdin's method, and our own script averages over energy, so counts and shares are approximate.", "A shell's centre is the mean energy of the middle 80% of its filled states, over all its element's atoms, and its marks are the means around their 10% and 90% points. Its count includes its share of the bonds, so a formally empty shell has one too.", "Energies are from the Fermi level, and states are counted down to −17 eV. A shell may have gaps between its marks, so its centre is a mean and needn't be a level. Weight in a distant band can pull a mark far out, and the centre too.", "Densities of states are of both spins, and are converged to about 5%, except beside narrow peaks and in dips. Those at the Fermi level are averaged over about 0.1 eV, so beside a steep edge they take in its tail.", "The rest of the states lies in shells that aren't named, such as most elements' outer s, or in no orbital, as between the atoms. Most metals' empty p shells aren't projected on, so their neighbours' counts and shares take in part of that weight.", "The d shell of Sc is wide enough to take in part of the neighbours' states, so its weight in the filled states and at the Fermi level can be too high.", "These states are calculated without spin–orbit coupling, which would split Te 5p."], "values": {"filled_shells": {"Sc 3d": {"electrons_per_atom": 2.0, "centre_eV": -2.94, "lower_mark_eV": null, "upper_mark_eV": -0.3}, "P 3p": {"electrons_per_atom": 4.1, "centre_eV": -3.76, "lower_mark_eV": -5.3, "upper_mark_eV": -2.8}, "Te 5s": {"electrons_per_atom": 1.7, "centre_eV": -12.33, "lower_mark_eV": -12.9, "upper_mark_eV": -11.2}, "Te 5p": {"electrons_per_atom": 4.7, "centre_eV": -3.91, "lower_mark_eV": -5.8, "upper_mark_eV": -2.3}, "S 3p": {"electrons_per_atom": 4.7, "centre_eV": -5.65, "lower_mark_eV": -6.5, "upper_mark_eV": -4.3}}, "states_at_the_fermi_level_per_eV_per_atom": 0.36, "mean_states_per_eV_per_atom_in_ranges_from_the_fermi_level": {"−1.5 to 0 eV": 0.3, "−0.3 to 0 eV": 0.44, "0 to 0.3 eV": 0.42, "0 to 1.5 eV": 0.86}, "shares_at_the_fermi_level_percent": {"Sc 3d": 87, "Te 5p": 4, "S 3p": 1, "P 3p": 1, "the rest": 7}, "states_at_the_fermi_level_per_eV_per_atom_of_its_element": {"Sc 3d": 0.63, "P 3p": 0.033, "Te 5s": 0.004, "Te 5p": 0.06, "S 3p": 0.026}}, "structure": {"cell": {"a": 7.753, "c": 19.781}, "sites": [["Sc", "6c", 0, 0, 0.2668], ["Sc", "18h", 0.1648, 0.8352, 0.0668], ["P", "3a", 0, 0, 0], ["Te", "3b", 0, 0, 0.5], ["Te", "9d", 0.5, 0, 0.5], ["S", "9e", 0.5, 0, 0]], "relaxed_in": "r²SCAN", "starting_structure": "a calculated one from the Alexandria database"}, "ground_state": {"method": "r²SCAN", "program": "our DFT code", "energy_above_hull_meV_per_atom": 42, "magnetic_order": "none"}, "notes_on_the_results": {"notes": ["Part of Sc 3d lies far down, among the s bands, which pull its lower mark down to −8.2 eV, so that isn't given as a value.", "Within 1.5 eV of the Fermi level the density of states, per eV and atom and averaged over about 0.1 eV, is highest (1.85) at the upper end of that range. Within 1.5 eV of the Fermi level it is lowest (0.074) at the lower end of that range."]}, "run_times": {"this_property": ["Our DFT code, r²SCAN single point with density of states (16 atoms, 6×6×6 k-mesh, 11×11×11 k-mesh for the density of states): 56 s on 16 vCPUs (AMD EPYC)."]}}